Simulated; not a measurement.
{"formula": "C16H12ClFO2S", "space_group": "P-1", "property": "effective masses", "method": {"name": "r²SCAN+rVV10 without spin–orbit coupling or phonons, as the bare bands' conductivity masses, averaged over each edge's carriers at 300 K", "program": "The DFT code and BoltzTraP2 26.3.1"}, "notes": ["A carrier's mass is the harmonic mean over directions.", "The distance to the next band is the least at one k-point, among the states within 0.1 eV of the edge.", "A density-of-states mass gives the effective density of states at 300 K, and can lie under the conductivity mass where a band isn't parabolic.", "Coordinates of k are in the reciprocal axes of the conventional cell.", "The remaining notes are on the crystal's structure and ground state.", "In a crystal of molecules, the gap in r²SCAN+rVV10 was typically 35 to 45% narrower than by G₀W₀ in our tests."], "structure": {"cell": {"a": 7.192, "b": 9.306, "c": 10.618, "alpha": 101.02, "beta": 100.99, "gamma": 105.22}, "sites": [["C", "2i", 0.0939, 0.3621, 0.4019], ["C", "2i", 0.1566, 0.7078, 0.2845], ["C", "2i", 0.1783, 0.6811, 0.1556], ["C", "2i", 0.216, 0.8594, 0.356], ["C", "2i", 0.2153, 0.1146, 0.8633], ["C", "2i", 0.2244, 0.0479, 0.7373], ["C", "2i", 0.235, 0.3392, 0.3159], ["C", "2i", 0.2562, 0.805, 0.1044], ["C", "2i", 0.2676, 0.2732, 0.9042], ["C", "2i", 0.2803, 0.1396, 0.6516], ["C", "2i", 0.2821, 0.0668, 0.5187], ["C", "2i", 0.2968, 0.9844, 0.3068], ["C", "2i", 0.3184, 0.9575, 0.1771], ["C", "2i", 0.3285, 0.3681, 0.8245], ["C", "2i", 0.3318, 0.2999, 0.6975], ["C", "2i", 0.3393, 0.118, 0.4142], ["H", "2i", 0.0441, 0.6317, 0.6577], ["H", "2i", 0.0517, 0.2658, 0.4463], ["H", "2i", 0.0934, 0.6146, 0.3262], ["H", "2i", 0.1357, 0.5646, 0.0945], ["H", "2i", 0.1604, 0.4675, 0.4819], ["H", "2i", 0.1676, 0.2411, 0.2292], ["H", "2i", 0.1708, 0.0448, 0.9297], ["H", "2i", 0.1919, 0.9244, 0.7058], ["H", "2i", 0.2958, 0.4415, 0.2823], ["H", "2i", 0.3669, 0.4919, 0.8593], ["H", "2i", 0.3731, 0.3736, 0.6334], ["H", "2i", 0.3855, 0.0506, 0.1366], ["O", "2i", 0.206, 0.9091, 0.4831], ["O", "2i", 0.4087, 0.6989, 0.6811], ["S", "2i", 0.4556, 0.3085, 0.4091], ["Cl", "2i", 0.2792, 0.7648, 0.942], ["F", "2i", 0.2571, 0.3377, 0.0267]], "relaxed_in": "r²SCAN+rVV10", "starting_structure": "a measured one from the Crystallography Open Database"}, "values": {"electron_mass_mₑ": 8.6, "electron_masses_by_direction_mₑ": {"at 5° from a": 3.9, "at 11° from b": 14, "at 4° from the normal to the ab plane": 50}, "electron_density_of_states_mass_mₑ": 6.9, "effective_density_of_conduction_states_at_300_K_per_cm3": 4.6e+20, "conduction_bottom_at": "Γ", "distance_to_the_next_conduction_band_eV": 0.08, "hole_mass_mₑ": 8.3, "hole_masses_by_direction_mₑ": {"at 27° from a": 5.2, "at 17° from the normal to the ab plane": 9.8, "at 8° from b": 15}, "hole_density_of_states_mass_mₑ": 6.1, "effective_density_of_valence_states_at_300_K_per_cm3": 3.8e+20, "valence_top_at": "zone-boundary point k = (−0.5, 0.5, 0.5)", "distance_to_the_next_valence_band_eV": 0.04}, "ground_state": {"method": "r²SCAN+rVV10", "program": "dft", "energy_above_hull_meV_per_atom": 248, "magnetic_order": "none"}, "notes_on_the_results": {"notes": ["The remaining notes are on the crystal's structure and ground state.", "Its volume ends 5% smaller than in the measured structure from which it began. The calculation leaves out thermal and zero-point expansion."], "on_the_method": {"known_error": "We have no test on crystals of molecules or on bands as narrow as its electrons' and holes', whose masses depend strongly on the functional, and whose real carriers often hop as small polarons."}}, "run_times": {"this_property": ["r²SCAN+rVV10 single point with band energies, 4 runs (66 atoms, 18 k-points): from 20 s (bands at 43 k-points) to 98 s (bands at 320 k-points) on 16 vCPUs (Intel Xeon), summing to 4.6 min.", "BoltzTraP2, band interpolation and Boltzmann transport (66 atoms, 5 bands, 277 irreducible k-points): 3 s on 4 vCPUs (AMD EPYC).", "Together these used 74 vCPU-minutes."]}}